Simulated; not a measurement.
{"formula": "VO3", "space_group": "C2/m", "property": "surface energy and band edges", "of": {"face": "(1 0 0)", "terminations": ["VO2, with O at 0.44 Å beneath it as cut", "O, with O at 1.12 Å beneath it as cut"]}, "method": {"name": "r²SCAN+rVV10 on a slab, with HSE06 for the band edges that are marked so", "program": "dft", "known_error": "Magnets with a gap are untested, and on ten faces of other crystals ionisation energies were on average 0.8 eV too low in r²SCAN and 0.4 eV off in HSE06, and up to 1.7 and 1.1 too low."}, "notes": ["The slab was started in the crystal's magnetic order, and no other was tried at the face.", "Layers, chains or molecules can stay where the learned potential left them, with forces under the limit, so the outer atoms' moves are unsure.", "The moments are sizes, for each element's outermost atoms, however deep those lie. Each is within a sphere whose radius is about 0.4 of its atom's shortest bond, so a change in that bond at the face changes the value by that alone.", "The cut breaks 5.3 V–O (1.80 Å) bonds per nm², for the two new faces together.", "The slab's two sides differ, so its energy and stress are their means, and any pair of numbers is in the order of the terminations.", "The slab's atoms weren't shaken in DFT, so any distortion that orders the orbitals at the face may have been missed. In our tests with a U on six faces whose ions have a choice of orbitals, shaking lowered two surface energies, by 12 and 23%.", "The slab is bare and stoichiometric. A learned potential (PET-OMat) chose its cut and starting positions, from which r²SCAN+rVV10 relaxed it, with its middle held. A reconstruction may have been missed.", "The remaining notes are on the crystal's structure and ground state.", "Where the moments lie on non-metals, the gap in r²SCAN+rVV10 can be far narrower than a hybrid functional's.", "r²SCAN+rVV10 can choose the wrong magnetic order, or give one to a crystal that really has none."], "caution": "Some of these results are doubtful; see the notes after them.", "structure": {"cell": {"a": 11.617, "b": 3.59, "c": 10.472, "beta": 94.16}, "sites": [["V", "4i", 0.0751, 0, 0.1486], ["V", "4i", 0.2161, 0, 0.8491], ["O", "4i", 0.0728, 0, 0.2972], ["O", "4i", 0.0744, 0, 0.9096], ["O", "4i", 0.1948, 0, 0.7008], ["O", "4i", 0.2468, 0, 0.1103], ["O", "4i", 0.3879, 0, 0.8819], ["O", "4i", 0.4518, 0, 0.4746]], "relaxed_in": "r²SCAN+rVV10", "starting_structure": "a calculated one from the Alexandria database", "slab": {"atoms": 96, "thickness_A": 17.4, "surface_cell": {"a": 7.18, "b": 11.07, "gamma": 71.1}}}, "values": {"mean_surface_energy_J_per_m2": 0.27, "ionisation_energy_eV": [7.19, 6.97], "electron_affinity_eV": [6.73, 6.5], "ionisation_energy_hse06_eV": [8.32, 8.1], "electron_affinity_hse06_eV": [6.27, 6.05], "mean_tensile_surface_stress_averaged_over_directions_N_per_m": 0.6, "outer_atoms_move_out_from_slab_middle_A": [{"O": {"least": -0.02, "greatest": 1.53}, "V": 0.05}, {"O": -1.71}], "moment_within_spheres_of_topmost_atoms_μB": [{"O": 0.0}, {"O": 0.53}], "their_moment_within_spheres_in_the_crystal_μB": [{"O": 0.0}, {"O": 0.57}]}, "ground_state": {"method": "r²SCAN+rVV10", "program": "dft", "energy_above_hull_meV_per_atom": 48, "magnetic_order": "antiferromagnetic"}, "notes_on_the_results": {"notes": ["Relaxing moves O atoms by up to 2.9 Å, so the values are of a face that has rearranged, and may no longer end as it was cut.", "The remaining notes are on the crystal's structure and ground state.", "Learned potentials relaxed some other structures of this formula and put them higher, and DFT didn't calculate them, so one may still be lower."]}, "run_times": {"this_property": ["The learned potential PET-OMat, first guess at the structure, which DFT may not use (32 atoms): 12 s on 4 vCPUs (AMD EPYC).", "The learned potential PET-OMat, screening and relaxations of candidate slabs, 4 runs: from 3.5 min (at most 96 atoms, 1 face) to 18 min (at most 200 atoms, 6 faces) on 16 vCPUs, summing to 39 min.", "r²SCAN+rVV10 single point, 17 runs (spin-polarised): from 24 s (32 atoms, 9 k-points, cell with vacuum) to 15 min (96 atoms, 40 k-points, cell with vacuum) on 16 vCPUs (AMD EPYC), summing to 39 min.", "r²SCAN+rVV10 relaxation in a fixed cell, 7 runs (spin-polarised, cell with vacuum): from 53 s (32 atoms, 16 k-points, 6 steps) to 6.3 min (96 atoms, 8 k-points, 13 steps) on 16 vCPUs (AMD EPYC), summing to 19 min.", "r²SCAN+rVV10 single point with band energies, 5 runs (spin-polarised): from 14 s (32 atoms, 18 k-points, bands at 1 k-point) to 3.7 min (96 atoms, 12 k-points, bands at 17 k-points, cell with vacuum) on 16 vCPUs (AMD EPYC), summing to 10 min.", "HSE06 single point with band energies (32 atoms, 18 k-points, bands at 3 k-points, spin-polarised): 85 s on 16 vCPUs (AMD EPYC).", "HSE06 single point, 3 runs (spin-polarised, cell with vacuum): from 81 s (32 atoms, 9 k-points) to 6.0 min (64 atoms, 6 k-points) on 16 vCPUs (AMD EPYC), summing to 8.8 min.", "Together these used 31 vCPU-hours.", "These runs were for 4 cuts of its faces together."]}}